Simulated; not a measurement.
{"formula": "Mo6AlGe", "space_group": "Pm-3", "property": "orbital make-up of the electronic states", "method": {"name": "r²SCAN, with Löwdin's projections of the states", "program": "our DFT code", "known_error": "In our tests on 61 crystals, our DFT code and VASP agreed within 0.05 eV on a centre and 1 point on a share nine times in ten, but another choice of orbitals often changes a share by 10 to 60% of itself, and typically moves a centre by 0.1 eV, or by 0.3 for an early metal's d and 0.7 for a metal's p."}, "notes": ["Our DFT code projects the states on free atoms' orbitals, made orthogonal by Löwdin's method, and our own script averages over energy, so counts and shares are approximate.", "A shell's centre is the mean energy of the middle 80% of its filled states, over all its element's atoms, and its marks are the means around their 10% and 90% points. Its count includes its share of the bonds, so a formally empty shell has one too.", "Energies are from the Fermi level, and states are counted down to −17 eV. A shell may have gaps between its marks, so its centre is a mean and needn't be a level. Weight in a distant band can pull a mark far out, and the centre too.", "Densities of states are of both spins, and are converged to about 5%, except beside narrow peaks and in dips. Those at the Fermi level are averaged over about 0.1 eV, so beside a steep edge they take in its tail.", "The rest of the states lies in shells that aren't named, such as most elements' outer s, or in no orbital, as between the atoms. Most metals' empty p shells aren't projected on, so their neighbours' counts and shares take in part of that weight."], "structure": {"cell": {"a": 4.941}, "sites": [["Mo", "6f", 0.2501, 0, 0.5], ["Al", "1a", 0, 0, 0], ["Ge", "1b", 0.5, 0.5, 0.5]], "relaxed_in": "r²SCAN", "starting_structure": "a calculated one, made by putting other elements into a structure from the Materials Project or the Crystallography Open Database and relaxing it with the learned potential PET-OMat"}, "values": {"filled_shells": {"Mo 4d": {"electrons_per_atom": 5.3, "centre_eV": -2.87, "lower_mark_eV": -5.1, "upper_mark_eV": -1.0}, "Al 3p": {"electrons_per_atom": 2.2, "centre_eV": -3.37, "lower_mark_eV": -5.5, "upper_mark_eV": -1.2}, "Ge 4s": {"electrons_per_atom": 1.2, "centre_eV": -10.22, "lower_mark_eV": -10.7, "upper_mark_eV": -6.4}, "Ge 4p": {"electrons_per_atom": 2.8, "centre_eV": -4.33, "lower_mark_eV": -5.8, "upper_mark_eV": -1.6}}, "states_at_the_fermi_level_per_eV_per_atom": 0.5, "mean_states_per_eV_per_atom_in_ranges_from_the_fermi_level": {"−1.5 to 0 eV": 0.66, "−0.3 to 0 eV": 0.47, "0 to 0.3 eV": 0.48, "0 to 1.5 eV": 0.64}, "shares_at_the_fermi_level_percent": {"Mo 4d": 88, "Al 3p": 3, "Ge 4p": 3, "the rest": 5}, "states_at_the_fermi_level_per_eV_per_atom_of_its_element": {"Mo 4d": 0.58, "Al 3p": 0.13, "Ge 4s": 0.011, "Ge 4p": 0.13}}, "ground_state": {"method": "r²SCAN", "program": "our DFT code", "energy_above_hull_meV_per_atom": 0, "magnetic_order": "none"}, "notes_on_the_results": {"notes": ["Within 1.5 eV of the Fermi level the density of states, per eV and atom and averaged over about 0.1 eV, is highest (1.48) at −1.35 eV. It stays above half of that from −2.08 to −1.02 eV, which reaches beyond those 1.5 eV. Within 1.5 eV of the Fermi level it is lowest (0.26) at −0.80 eV."]}, "run_times": {"this_property": ["Our DFT code, r²SCAN single point with density of states (8 atoms, 7×7×7 k-mesh, 13×13×13 k-mesh for the density of states): 21 s on 4 vCPUs (AMD EPYC)."]}}